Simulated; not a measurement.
{"material": "amorphous Si₆₂Al₃₁B₇ oxide", "family": "silicate glasses and oxynitrides", "design": {"base": "Si", "second": "B", "second_percent": 7, "third": "Al", "third_percent": 31, "fourth": null, "fourth_percent": 0, "nitrogen": 0}, "nominal_atomic_percent": {"Al": 11.03, "B": 2.49, "O": 64.41, "Si": 22.06}, "method": "One cell of this glass, which learned potentials quenched from the melt and DFT then relaxed. One cell's values scatter about the glass's. Springs kept the hot anions from pairing. So fast a quench leaves more disorder than a real glass has, and the composition may really crystallise or unmix. VASP then calculated the cells in r²SCAN+rVV10 at one k-point, without spin. A learned potential proposes how the ions follow a strain or a field, and directions in which it slides are pinned. That can leave one cell's modulus a fifth too high. The moduli are Voigt's averages, an upper bound. Neighbours are counted within 1.32 times the cation's usual distance to its three nearest anions, and their means are over the cations. The mean bond length averages each kind of bond's median. The formation energy is from the elements' crystals and molecules, with no correction. The electrons' responses are plain r²SCAN's. The spectrum is of independent electrons on a finer mesh, with the empty bands raised by HSE06's shift. Tauc's line is fitted where α is 30,000 to 200,000 per cm, and no gap is given where it ends well below the cells' lowest transitions. The index is at 633 nm, from ε∞ in a finite field, with that spectrum's dispersion.", "check_against_measurements": {"summary": "Against measurements on dense films and bulk glasses of oxides and oxynitrides, this method's mean error, and its root-mean-square error in a change, were: density 1% low and 5% (45 cases); Young's modulus 18% low and 21% (29 cases); index 1% high and 3% (34 cases); dielectric constant κ 3% low and 37% (76 cases); Tauc gap 13% low and 23% (31 cases, and 1 with no value). Over amorphous materials of all sorts, they were 1% high and 2% for 50 bond lengths, and 1% high and 13% for 53 coordination numbers. No formation energy or thermal conductivity was compared.", "properties": {"density": {"bar": "met", "least_change_taken_as_resolved": "12%"}, "Young's modulus": {"bar": "missed, with an error in a change of 21% (23% among films), against a bar of 11% and 64% for predicting no change", "least_change_taken_as_resolved": "26%"}, "refractive index": {"bar": "missed, with an error in a change of 4.1% among films, against a bar of 3.5% and 19% for predicting no change", "least_change_taken_as_resolved": "7%"}, "dielectric constant κ": {"bar": "missed, with an error in a change of 37% (45% among films), against a bar of 15% and 90% for predicting no change", "least_change_taken_as_resolved": "57%"}, "Tauc gap": {"bar": "missed, with an error in a change of 23%, against a bar of 9% and 39% for predicting no change", "least_change_taken_as_resolved": "26%"}, "mean bond length": {"bar": "missed, with an error in a change of 2.7% among films, against a bar of 2% and 22% for predicting no change", "least_change_taken_as_resolved": "4%"}, "mean coordination number": {"bar": "missed, with an error in a change of 13% (15% among films), against a bar of 10% and 69% for predicting no change", "least_change_taken_as_resolved": "17%"}}}, "atoms_in_the_cell": {"Al": 12, "B": 2, "O": 65, "Si": 22}, "density_g_per_cm3": 2.314, "youngs_modulus_gpa": 70.15, "mean_coordination": 3.972, "mean_bond_length_angstrom": 1.662, "formation_energy_ev_per_atom": -2.984, "bulk_modulus_gpa": 38.867, "shear_modulus_gpa": 29.249, "failures": [], "structure_from_the_learned_potential": {"cubic_cell_side_angstrom": 11.287, "positions_angstrom": {"Al": [[2.512, 0.176, 9.081], [5.06, 8.015, 0.73], [2.693, 8.552, 2.788], [8.608, 8.195, 8.091], [0.818, 5.724, 8.628], [9.183, 7.551, 0.793], [0.145, 9.169, 4.446], [8.96, 5.001, 1.781], [10.145, 10.544, 6.401], [8.204, 10.296, 4.388], [0.859, 5.668, 5.479], [11.209, 7.671, 7.036]], "B": [[2.278, 3.405, 1.933], [4.002, 2.368, 8.463]], "O": [[3.264, 7.782, 7.558], [5.805, 2.684, 2.821], [9.786, 3.728, 2.512], [4.293, 2.747, 9.741], [8.325, 0.232, 0.167], [2.756, 6.846, 2.746], [4.719, 5.096, 2.63], [0.944, 7.605, 8.505], [5.247, 10.039, 8.215], [9.349, 7.12, 9.241], [3.611, 9.095, 1.304], [2.814, 8.439, 10.154], [1.302, 9.894, 0.463], [5.594, 7.483, 8.702], [3.24, 2.506, 2.306], [9.01, 5.792, 0.144], [10.855, 7.922, 0.819], [3.183, 9.534, 4.083], [6.648, 1.804, 10.166], [0.889, 9.024, 2.835], [2.404, 5.032, 5.919], [10.081, 8.984, 7.324], [8.043, 10.889, 2.772], [11.238, 5.885, 7.029], [2.571, 4.577, 1.303], [5.323, 7.692, 6.046], [0.164, 4.693, 4.252], [11.111, 5.293, 9.947], [0.576, 7.688, 5.367], [6.25, 0.924, 6.909], [2.336, 0.774, 4.29], [10.822, 3.08, 8.027], [4.206, 11.02, 5.896], [7.197, 4.969, 2.273], [1.366, 1.436, 9.012], [3.717, 3.12, 7.405], [4.618, 5.504, 7.295], [10.572, 0.485, 7.568], [4.177, 6.545, 0.509], [2.024, 10.037, 8.206], [4.614, 0.371, 3.281], [7.9, 7.515, 6.677], [8.045, 0.26, 8.686], [8.283, 8.995, 0.814], [3.965, 0.947, 8.22], [8.337, 2.471, 7.363], [7.574, 9.13, 9.058], [9.744, 9.507, 4.71], [0.986, 3.128, 2.193], [6.933, 9.252, 4.821], [5.545, 9.071, 10.756], [8.768, 6.738, 2.386], [8.761, 4.556, 8.976], [8.514, 0.037, 5.989], [9.212, 2.193, 9.913], [11.163, 1.975, 4.176], [10.305, 10.448, 1.596], [4.924, 1.322, 0.768], [2.338, 4.998, 8.56], [5.726, 3.773, 0.438], [7.021, 6.632, 4.384], [3.248, 11.021, 10.572], [6.22, 7.571, 1.963], [1.206, 1.802, 6.417], [0.383, 10.791, 5.316]], "Si": [[3.599, 11.037, 4.402], [8.08, 1.049, 10.11], [0.122, 9.313, 1.356], [0.937, 1.061, 5.017], [9.57, 5.663, 9.839], [2.311, 8.518, 8.617], [2.816, 9.656, 11.239], [7.155, 6.641, 2.816], [5.803, 4.088, 2.031], [7.837, 0.932, 7.226], [6.841, 7.815, 5.52], [9.289, 3.089, 8.547], [4.723, 7.101, 7.404], [6.012, 8.968, 9.231], [3.511, 5.814, 1.761], [4.978, 0.008, 7.26], [11.158, 3.407, 3.329], [0.345, 1.671, 7.803], [3.223, 4.685, 7.261], [8.669, 10.463, 1.354], [5.368, 2.39, 10.916], [4.614, 1.66, 2.325]]}}, "structure_relaxed_by_dft": {"cubic_cell_side_angstrom": 11.286, "positions_angstrom": {"Al": [[2.512, 0.18, 9.088], [5.051, 8.019, 0.74], [2.684, 8.553, 2.793], [8.611, 8.21, 8.099], [0.819, 5.722, 8.629], [9.172, 7.544, 0.798], [0.155, 9.17, 4.45], [8.954, 4.997, 1.787], [10.144, 10.544, 6.396], [8.209, 10.305, 4.382], [0.854, 5.686, 5.472], [11.205, 7.67, 7.04]], "B": [[2.277, 3.388, 1.938], [4.0, 2.371, 8.46]], "O": [[3.259, 7.786, 7.563], [5.813, 2.674, 2.825], [9.783, 3.722, 2.513], [4.301, 2.736, 9.736], [8.337, 0.234, 0.152], [2.752, 6.849, 2.766], [4.71, 5.089, 2.632], [0.938, 7.603, 8.511], [5.242, 10.043, 8.216], [9.336, 7.124, 9.246], [3.601, 9.091, 1.313], [2.814, 8.439, 10.159], [1.292, 9.884, 0.455], [5.59, 7.489, 8.707], [3.264, 2.49, 2.246], [9.008, 5.786, 0.149], [10.845, 7.91, 0.83], [3.165, 9.537, 4.09], [6.673, 1.828, 10.14], [0.883, 9.021, 2.836], [2.397, 5.045, 5.916], [10.085, 8.99, 7.33], [8.041, 10.9, 2.766], [11.238, 5.889, 7.032], [2.54, 4.585, 1.334], [5.327, 7.705, 6.051], [0.155, 4.686, 4.266], [11.106, 5.298, 9.946], [0.576, 7.684, 5.369], [6.245, 0.931, 6.913], [2.332, 0.78, 4.276], [10.833, 3.089, 8.006], [4.202, 11.031, 5.891], [7.191, 4.968, 2.272], [1.366, 1.44, 9.017], [3.713, 3.121, 7.399], [4.616, 5.51, 7.294], [10.574, 0.491, 7.556], [4.165, 6.55, 0.518], [2.022, 10.041, 8.214], [4.614, 0.36, 3.273], [7.909, 7.535, 6.678], [8.056, 0.26, 8.667], [8.278, 8.993, 0.81], [3.952, 0.945, 8.216], [8.354, 2.471, 7.338], [7.571, 9.142, 9.06], [9.751, 9.515, 4.702], [0.997, 3.087, 2.244], [6.944, 9.247, 4.804], [5.533, 9.077, 10.762], [8.767, 6.731, 2.392], [8.765, 4.558, 8.962], [8.513, 0.034, 5.98], [9.234, 2.188, 9.887], [11.137, 1.963, 4.207], [10.3, 10.445, 1.592], [4.974, 1.296, 0.753], [2.337, 4.996, 8.555], [5.723, 3.768, 0.441], [7.019, 6.621, 4.393], [3.243, 11.028, 10.583], [6.213, 7.563, 1.968], [1.229, 1.794, 6.423], [0.396, 10.78, 5.326]], "Si": [[3.595, 11.04, 4.397], [8.094, 1.05, 10.092], [0.118, 9.307, 1.359], [0.94, 1.056, 5.023], [9.563, 5.663, 9.841], [2.306, 8.517, 8.624], [2.814, 9.657, 11.245], [7.149, 6.634, 2.822], [5.797, 4.082, 2.035], [7.835, 0.937, 7.211], [6.844, 7.816, 5.518], [9.299, 3.094, 8.526], [4.721, 7.107, 7.407], [6.007, 8.975, 9.238], [3.497, 5.813, 1.768], [4.969, 0.014, 7.259], [11.148, 3.393, 3.347], [0.354, 1.672, 7.801], [3.222, 4.687, 7.254], [8.663, 10.467, 1.346], [5.385, 2.385, 10.903], [4.632, 1.644, 2.304]]}}, "run_times": ["melt and quench on the learned potential PET-MAD-S 1.6 (with VASP's single points, to correct its pressure), 6 runs (96 to 104 atoms): 4,529 to 4,949 s each on 4 vCPUs (AMD EPYC).", "r²SCAN+rVV10 relaxation in VASP, 6 runs (96 to 104 atoms): 192 to 490 s each on 16 vCPUs (AMD EPYC, Intel Xeon).", "r²SCAN response to a field in VASP, 4 runs (96 to 104 atoms): 673 to 1,254 s each on 16 vCPUs (AMD EPYC, Intel Xeon).", "r²SCAN response to a field in VASP (again, by damped steps, as the Born charges had missed their sum rule), 2 runs (101 to 104 atoms): 1,328 to 2,919 s each on 16 vCPUs (AMD EPYC).", "r²SCAN+rVV10 force constants in VASP, 4 runs (96 to 104 atoms): 456 to 947 s each on 16 vCPUs (AMD EPYC).", "r²SCAN+rVV10 elastic constants in VASP, 6 runs (96 to 104 atoms): 837 to 1,249 s each on 16 vCPUs (AMD EPYC).", "HSE06 levels in VASP, 4 runs (96 to 104 atoms): 122 to 158 s each on 16 vCPUs (AMD EPYC, Intel Xeon).", "r²SCAN optical spectrum in VASP, 4 runs (96 to 104 atoms): 316 to 712 s each on 16 vCPUs (AMD EPYC, Intel Xeon)."]}